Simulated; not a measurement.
{"formula": "HfTi3O8", "space_group": "P-1", "property": "point defect", "of": {"defect": "Ti on Hf's site"}, "method": {"name": "r²SCAN supercell at one k-point, searched from several starting structures in PBEsol, relaxed in VASP, given its energies by single points in our DFT code, corrected for its size, and set against HSE06's band edges", "program": "VASP 6.6.1 for the supercells' structures, with our DFT code for their energies, our DFT code for the band edges and the permittivity, and pydefect 0.10.1 for the correction", "known_error": "This sort of defect wasn't checked systematically, but donors' levels deeper than 0.1 eV were 0.4 eV from measured ones on average, and anion vacancies' 0.6 eV; formation energies were 0.5 eV off for Schottky and Frenkel pairs, nearly all in halides, and a like calculation of neutral oxygen vacancies was 0.8 eV off. All those tests but the oxygen vacancies' had VASP's energies for the supercells, and not our DFT code's. The cells weren't relaxed again in our DFT code, which would usually change the energies only slightly."}, "notes": ["Charges from +2 to −2 were calculated, in a supercell of 96 atoms whose images lie 10.3 Å apart. There, at one mean-value k-point, away from Γ, VASP relaxed 15 defect structures with PBEsol, and then, with r²SCAN, the best at each charge that the defect held. A relaxation stops, often at its first step in the second functional, once it is predicted to gain under 4 meV more in the first or 8 meV in the second, and that gain is counted. One that runs out of steps may have up to 50 meV left. The size correction (after Kumagai and Oba) uses a static permittivity of 20 to 37 by axis.", "Where Ti has a partly filled d or f shell, its levels are less sure, since r²SCAN misplaces such a shell.", "The remaining notes are on the crystal's structure and ground state.", "The gap in r²SCAN is typically 20 to 30% too narrow, by our tests."], "caution": "Some of these results are doubtful; see the notes after them.", "values": {"host_band_gap_eV": 4.06, "stable_charges": [2, 0], "transition_levels": [{"charges": "+2/0", "above_valence_band_eV": 0.72, "below_conduction_band_eV": 3.34}], "formation_energy_with_fermi_level_at_valence_band_top_eV": {"+2": null, "0": 0.0}, "formation_energy_with_fermi_level_in_mid_gap_eV": 0.0, "growth_for_these_energies": {"favours_the_defect": "most", "chemical_potentials_from_elements_at_0_K_eV": {"Ti": -1.95, "Hf": -3.38}, "in_equilibrium_with": ["the phases into which the crystal would decompose, in its place", "solid TiO₂ from the Materials Project"]}}, "structure": {"cell": {"a": 4.891, "b": 5.16, "c": 9.853, "alpha": 91.16, "beta": 90.99, "gamma": 99.23}, "sites": [["Hf", "2i", 0.2148, 0.2923, 0.228], ["Ti", "2i", 0.2172, 0.2761, 0.7245], ["Ti", "2i", 0.2349, 0.7904, 0.5234], ["Ti", "2i", 0.2372, 0.7901, 0.0265], ["O", "2i", 0.0377, 0.0412, 0.3764], ["O", "2i", 0.0461, 0.0427, 0.8702], ["O", "2i", 0.0598, 0.5562, 0.3781], ["O", "2i", 0.0687, 0.5327, 0.881], ["O", "2i", 0.4231, 0.6312, 0.6524], ["O", "2i", 0.4411, 0.1368, 0.5934], ["O", "2i", 0.4409, 0.6567, 0.1605], ["O", "2i", 0.4441, 0.1448, 0.0863]], "relaxed_in": "r²SCAN", "starting_structure": "an ordered model of a disordered alloy, made by putting other elements into a structure from the Materials Project or the Crystallography Open Database and relaxing it with the learned potential PET-OMat"}, "ground_state": {"method": "r²SCAN", "program": "our DFT code", "energy_above_hull_meV_per_atom": 50, "magnetic_order": "none"}, "notes_on_the_results": {"notes": ["Aligned by the mean electrostatic potential, HSE06's valence-band top lies 0.63 eV below r²SCAN's, and its conduction-band bottom 0.57 eV above r²SCAN's, whose gap is 2.85 eV with the supercell's settings. These values leave out spin–orbit coupling, which hardly changes the ground state's gap. Unless it is said below, a deep level stays put while those edges move, so its depth changes by that edge's shift.", "The formation energies and levels are from single points in our DFT code with r²SCAN, at the same k-point, on the structures that VASP relaxed: the perfect cell's and the defect's at charges of +2 and 0, and also as the trapped hole distorts it. The elements' energies are our DFT code's too, as the chemical potentials are. The structures, the spins, the orbitals that decide which states count and the relaxation that follows a capture are VASP's. So are r²SCAN's own gap and band edges above.", "The level (+2/0) takes more than one electron at once (negative U), and there the charge +1 lies 0.39 eV higher with its hole self-trapped (and its self-interaction taken out).", "At a charge of 0, it has 7 O at 1.86 to 2.25 Å, where Hf had 7 O at 2.02 to 2.21 Å. At a charge of +2, it has 6 O at 1.88 to 1.99 Å, where Hf had 7 O at 2.02 to 2.21 Å, and lies 0.4 Å off the site, and one O atom has moved 1.1 Å off its site.", "These energies put the crystal 50 meV per atom above its competing phases of other formulas, so it is taken as level with them, which narrows the chemical potentials' range or fixes them.", "The following capture's numbers are only for information, and aren't settled, since one of its two states is never stable. At a charge of +1 the defect can capture an electron from the conduction-band bottom, which frees 3.73 eV. The atoms then move, by 2.5 amu^½ Å in mass-weighted distance, and give 0.89 eV to phonons, so the emission peaks at 2.83 eV. Of that relaxation, 0.22 eV is the correction for the cell's size, mostly for the ions' polarisation beyond it. The motion and its forces are only those within the cell. By the forces that set off that motion, the phonons' mean energy is 58 meV, and so the Huang–Rhys factor is 16. That makes the band 0.53 eV wide at half its height in the cold, and 0.60 eV at 300 K. The two states' parabolas cross 2.2 eV up, which is the classical barrier to capture without light. Any error in HSE06's gap passes into these energies. This capture is at the level (+1/0), 0.33 eV above the valence-band top and 3.73 eV below the conduction-band bottom. That isn't among the levels above, since the state at a charge of +1 misses being stable by 0.39 eV where it comes nearest. In that state the hole traps itself. 56% of its orbital is on one O, with 10% on another O nearby. The first O's 4 bonds to Ti, of 1.97 to 2.27 Å, lengthen by between 0.00 and 0.42 Å. The O moves 0.27 Å relative to those neighbours.", "With the Fermi level at the valence-band top, the formation energy is −0.33 eV at a charge of +1. By these runs that charge is never stable.", "O₂ is taken as no richer than at 1000 K and 1 bar, and all else is at 0 K. With the Fermi level near enough to the valence-band top its energy is below zero, so it would form until it had pushed the Fermi level back. No growth is in equilibrium with so unstable a crystal. Its own atoms' chemical potentials are on average 0.05 eV higher than those that are used, and one element's may be several times that, which would shift the formation energies, but not the levels.", "An electron that might trap itself beside it wasn't sought. This Ti has no valence electron left to give once the defect's charge is 0, so at +2 the further holes are on the host's atoms, some of which may have formed a new bond. Only the nearest neighbours are listed, so longer bonds may be left out. In such a compound of Ti, HSE06's gap may be too wide as well as too narrow, and the levels' depths err with it. The edges' error also passes into the formation energies of charged states, and of those with a shallow or localised carrier.", "With two or more holes, this defect may have a lower structure than the search found, since the atoms around it can then bond or move in more ways than were tried. So the values that this is likeliest to change aren't given, and the others are for the structures that were found."]}, "run_times": {"this_property": ["Our DFT code, r²SCAN single point, 5 runs: from 13 s (24 atoms, 40 k-points) to 1.7 min (96 atoms, 1 k-point) on 4 vCPUs, summing to 5.4 min.", "Our DFT code, HSE06 single point with band energies (24 atoms, 50 k-points, bands at 5 k-points): 3.5 min on 16 vCPUs (AMD EPYC).", "Our DFT code, r²SCAN single point with band energies (24 atoms, 96 k-points, bands at 4 k-points): 9 s on 16 vCPUs (AMD EPYC).", "Our DFT code, r²SCAN single point with band energies (24 atoms, 96 k-points, bands at 14 k-points): 78 s on 4 vCPUs (Intel Xeon).", "Our DFT code, r²SCAN DFPT Γ-point phonons, permittivity and Born charges with their ground state (24 atoms, 64 k-points, 64-point k-mesh for the density and further k-points of its own for the field's response): 1.7 min on 16 vCPUs (AMD EPYC).", "pydefect, finite-size charge corrections, 22 runs: 2 to 4 s each on 4 vCPUs, summing to 56 s.", "Its runs, timed or not, include those on the perfect crystal, and any on an element, but not those behind its hull of competing phases."]}}